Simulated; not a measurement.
{"formula": "MnS2", "space_group": "Pa-3", "property": "the thermal expansion, the Grüneisen parameter, and the volume and bulk modulus when warm", "method": {"name": "quasi-harmonic phonons, starting from the crystal as relaxed in r²SCAN", "program": "The DFT code; the learned potential PET-OMat", "settings": {"functional": "r2SCAN", "axes": false}, "run_in": "r²SCAN", "by_quantity": ["bulk modulus: r²SCAN, Reuss's bound at 300 K", "Grüneisen parameter, linear thermal expansion: r²SCAN, quasi-harmonic to first order, at 300 K", "heat capacity: r²SCAN, quasi-harmonic to first order, at constant pressure, with the electrons' part, if any, at 300 K", "mean linear thermal expansion: r²SCAN, quasi-harmonic to first order"], "in_general": "Phonons at a few wavevectors are calculated with the crystal pulled and pushed, after relaxing it in the chosen functional. Grüneisen's relation gives the expansion, at the volume of 0 K. Further anharmonicity and magnetic disorder are left out. For 50 simple crystals at 300 K, PBEsol and r²SCAN were typically 5–10% off measurement, and one time in ten a quarter off (Adachi, 2009; Corruccini and Gniewek, 1961; others). The DFT code gives the forces and stresses. Our own scripts take the compliance and the phonons by finite differences, and sum over the modes. Learned potentials, on structures that they relaxed, usually guide the choice of wavevectors and swelling.", "caveats": ["Learned potentials only chose its wavevectors and screened its stability.", "This first-order formula was chosen here over the full quasi-harmonic one because it matched measured expansions better, and this crystal may have been among those compared."]}, "structure": {"cell": {"a": 6.057}, "sites": [["Mn", "4a", 0, 0, 0], ["S", "8c", 0.4004, 0.4004, 0.4004]], "relaxed_in": "r²SCAN", "starting_structure": "a measured one from the Crystallography Open Database"}, "values": {"mean_linear_thermal_expansion_at_300_K_by_r²SCAN_in_10⁻⁶/K": 11.7, "mean_linear_thermal_expansion_from_300_to_1000_K_by_r²SCAN_in_10⁻⁶/K": 12.4, "mean_Grüneisen_parameter_at_300_K_by_r²SCAN": 1.12, "thermal_pressure_coefficient_at_300_K_by_r²SCAN_in_MPa/K": 2.26, "Reuss_bulk_modulus_at_300_K_by_r²SCAN_in_GPa": "63.4 (and 65.8 at 0 K without vibrations)", "heat_capacity_at_constant_pressure_at_300_K_by_r²SCAN_in_J/(K·mol_of_atoms)": 22.8, "volume_at_300_K_with_vibrations_by_r²SCAN_in_Å³_per_atom": "18.75 (and 18.51 without them)", "mean_linear_thermal_expansion_at_300_K_in_the_full_quasi-harmonic_approximation_by_r²SCAN_in_10⁻⁶/K": 12.2, "share_of_the_positive_part_of_the_expansion_at_300_K_that_modes_with_a_negative_Grüneisen_parameter_cancel_by_r²SCAN_in_%": 0}, "notes_on_the_results": {"notes": ["Thermal expansion, quasi-harmonic to first order, in the DFT code with r²SCAN. The phonons are frozen waves at 4 special wavevectors, in supercells of up to 48 atoms, with the crystal pulled and pushed by up to 0.8%. As a check, a set that samples the zone more coarsely (one special wavevector, in a supercell of 48 atoms) gives a mean coefficient of 11.7 × 10⁻⁶/K and a mean Grüneisen parameter of 1.13. Both sets were chosen by the learned potential PET-OMat, which gives 16.5 × 10⁻⁶/K for the mean coefficient, on a structure that the potential relaxed and DFT didn't.", "At 300 K the mean linear coefficient is 11.7 × 10⁻⁶/K. The mean coefficient is 6.7 at 100 K, 10.6 at 200 K, 12.1 at 400 K, 12.3 at 500 K, 12.5 at 700 K, 12.6 at 1000 K and 12.6 at 1300 K, and averages 12.4 from 300 to 1000 K. The modes and the stiffness are kept as at 0 K, so a real crystal's coefficient usually rises further when hot.", "At 300 K the coefficient is the mean Grüneisen parameter, 1.12, times the heat capacity, 2.01 J/(K cm³), over three times the bulk modulus, 64.7 GPa by Reuss's bound, all at the volume that zero-point motion gives at 0 K. The first two multiply to the thermal pressure coefficient, by which the pressure rises at fixed volume: 2.26 MPa/K. The full quasi-harmonic approximation, which lets the crystal soften as it swells and here, as a simplification, takes each frequency as a straight line in the strain, gives 12.2 × 10⁻⁶/K, and in insulators tends to overshoot.", "The lowest third of the modes, at 110 cm⁻¹ on average and with 66% of their kinetic energy on Mn, have a Grüneisen parameter of 0.74, and add 2.7 × 10⁻⁶/K to the mean coefficient. For the middle third (199 cm⁻¹, 74% on S) those are 1.62 and 5.7, and for the highest (327 cm⁻¹, 92% on S) 1.03 and 3.2. In the coarser set of wavevectors the parameters differ from these by up to 0.02, and the frequencies by up to 2%. No mode at these wavevectors has a negative Grüneisen parameter.", "Zero-point motion changes the static crystal's volume by +0.56%, and warming to 300 K by a further +0.69%, which makes 18.75 Å³ per atom. That takes the bulk modulus from the static crystal's 65.8 GPa to 63.4. The heat capacity at 300 K is 22.6 J/(K·mol of atoms) at constant volume, and 22.8 at constant pressure.", "The calculated modes' frequencies follow, in cm⁻¹ at the volume of 0 K, with each one's Grüneisen parameter under an even pressure in brackets. At q = (1/4, 0, 0), which stands for 25.0% of the zone: 42 (0.30), 42 (0.31), 76 (1.82), 89 (0.10), 90 (0.17), 103 (0.35), 105 (0.43), 108 (0.55), 117 (0.72), 130 (0.55), 134 (0.66), 136 (0.59), 176 (1.27), 181 (1.46), 187 (1.34), 187 (1.07), 197 (2.15), 210 (2.21), 213 (2.07), 220 (1.73), 221 (2.22), 227 (1.73), 228 (1.28), 228 (1.57), 234 (1.48), 241 (1.55), 243 (1.56), 248 (1.22), 253 (1.08), 257 (1.20), 258 (1.24), 259 (1.17), 476 (0.29), 476 (0.30), 476 (0.31), 477 (0.27). At q = (1/2, 0, 1/4), which stands for 25.0% of the zone: 2 × 83 (0.42), 2 × 87 (1.06), 2 × 108 (0.72), 2 × 114 (0.58), 2 × 141 (1.04), 2 × 145 (0.75), 2 × 161 (1.17), 2 × 170 (1.18), 2 × 200 (2.04), 2 × 205 (1.64), 2 × 220 (2.06), 2 × 228 (1.73), 2 × 243 (1.26), 2 × 249 (1.27), 2 × 257 (1.28), 2 × 261 (1.28), 2 × 475 (0.29), 2 × 476 (0.29). At q = (1/2, 1/4, 0), which stands for 25.0% of the zone: 2 × 79 (0.51), 2 × 88 (0.72), 2 × 107 (0.78), 2 × 114 (0.56), 2 × 143 (1.03), 2 × 147 (0.71), 2 × 163 (1.23), 2 × 167 (1.23), 2 × 198 (1.96), 2 × 211 (1.83), 2 × 216 (1.88), 2 × 229 (1.69), 2 × 242 (1.40), 2 × 250 (1.22), 2 × 257 (1.33), 2 × 261 (1.24), 2 × 475 (0.29), 2 × 476 (0.29). At q = (1/2, 1/2, 1/4), which stands for 25.0% of the zone: 2 × 95 (0.77), 2 × 96 (0.82), 2 × 103 (0.95), 2 × 104 (0.99), 2 × 155 (0.98), 2 × 155 (1.03), 2 × 171 (1.13), 2 × 172 (1.19), 2 × 183 (1.92), 2 × 185 (1.95), 2 × 226 (1.49), 2 × 229 (1.52), 2 × 247 (1.32), 2 × 249 (1.31), 2 × 260 (1.33), 2 × 261 (1.36), 4 × 476 (0.29). Here q is in the reciprocal axes of the conventional cell.", "In DFT the crystal is stable at the wavevectors that were calculated, near the volume that zero-point motion gives it, and hasn't been tested elsewhere. It is stable throughout the zone in the learned potential PET-OMat, on a structure that the potential relaxed and DFT didn't. Left out are defects, melting and other changes of phase, and any anharmonicity beyond the modes' shift with strain. The spins keep their order at 0 K, so what its loss does to the volume, which makes Invar and other magnets shrink, is left out too."]}, "run_times": {"this_calculation": ["The learned potential PET-OMat, relaxation, and quasi-harmonic phonons in supercells (12-atom unit cell): 64 s on 4 vCPUs (Intel Xeon).", "r²SCAN single point, 98 runs (spin-polarised): from 19 s (24 atoms, 48 k-points) to 8.2 min (48 atoms, 36 k-points) on 16 vCPUs, summing to 4.4 h.", "Together these used 71 vCPU-hours."]}}